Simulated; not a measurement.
{"formula": "La2PtAl6", "space_group": "P-3m1", "property": "orbital make-up of the electronic states", "method": {"name": "r²SCAN, with Löwdin's projections of the states", "program": "our DFT code", "known_error": "In our tests on 61 crystals, our DFT code and VASP agreed within 0.05 eV on a centre and 1 point on a share nine times in ten, but another choice of orbitals often changes a share by 10 to 60% of itself, and typically moves a centre by 0.1 eV, or by 0.3 for an early metal's d and 0.7 for a metal's p."}, "notes": ["Our DFT code projects the states on free atoms' orbitals, made orthogonal by Löwdin's method, and our own script averages over energy, so counts and shares are approximate.", "A shell's centre is the mean energy of the middle 80% of its filled states, over all its element's atoms, and its marks are the means around their 10% and 90% points. Its count includes its share of the bonds, so a formally empty shell has one too.", "Energies are from the Fermi level, and states are counted down to −12 eV, or −17 for La 5d and Al 3p. A shell may have gaps between its marks, so its centre is a mean and needn't be a level. Weight in a distant band can pull a mark far out, and the centre too.", "Densities of states are of both spins, and are converged to about 5%, except beside narrow peaks and in dips. Those at the Fermi level are averaged over about 0.1 eV, so beside a steep edge they take in its tail.", "The rest of the states lies in shells that aren't named, such as most elements' outer s, or in no orbital, as between the atoms. Most metals' empty p shells aren't projected on, so their neighbours' counts and shares take in part of that weight.", "The d shell of La is wide enough to take in part of the neighbours' states, so its weight in the filled states and at the Fermi level can be too high.", "The f shell of La is empty in the free atom, so its count is mixed in from other states, and its weight in the filled states and at the Fermi level depends much on the projection.", "These states are calculated without spin–orbit coupling, which would split Pt 5d."], "structure": {"cell": {"a": 6.112, "c": 5.732}, "sites": [["La", "2d", "1/3", "2/3", 0.1792], ["Pt", "1a", 0, 0, 0], ["Al", "6i", 0.169, 0.831, 0.6825]], "relaxed_in": "r²SCAN", "starting_structure": "a calculated one from the Alexandria database"}, "values": {"filled_shells": {"La 5d": {"electrons_per_atom": 2.5, "centre_eV": -2.31, "lower_mark_eV": -5.9, "upper_mark_eV": -0.3}, "La 4f": {"electrons_per_atom": 0.2, "centre_eV": -1.38, "lower_mark_eV": -4.3, "upper_mark_eV": -0.1}, "Pt 5d": {"electrons_per_atom": 9.0, "centre_eV": -4.03, "lower_mark_eV": -5.4, "upper_mark_eV": -2.4}, "Al 3p": {"electrons_per_atom": 2.0, "centre_eV": -3.06, "lower_mark_eV": -7.8, "upper_mark_eV": -0.5}}, "states_at_the_fermi_level_per_eV_per_atom": 0.53, "mean_states_per_eV_per_atom_in_ranges_from_the_fermi_level": {"−1.5 to 0 eV": 0.51, "−0.3 to 0 eV": 0.69, "0 to 0.3 eV": 0.53, "0 to 1.5 eV": 0.43}, "shares_at_the_fermi_level_percent": {"Al 3p": 46, "La 5d": 32, "Pt 5d": 6, "La 4f": 5, "the rest": 11}, "states_at_the_fermi_level_per_eV_per_atom_of_its_element": {"La 5d": 0.75, "La 4f": 0.12, "Pt 5d": 0.31, "Al 3p": 0.36}}, "ground_state": {"method": "r²SCAN", "program": "our DFT code", "energy_above_hull_meV_per_atom": 106, "magnetic_order": "none"}, "notes_on_the_results": {"notes": ["Within 1.5 eV of the Fermi level the density of states, per eV and atom and averaged over about 0.1 eV, is highest (0.73) at −0.20 eV. It stays above half of that from −0.42 to +0.33 eV. Within 1.5 eV of the Fermi level it is lowest (0.25) at +0.65 eV."]}, "run_times": {"this_property": ["Our DFT code, r²SCAN single point with density of states (9 atoms, 294 k-points, 2,028-point k-mesh for the density of states): 34 s on 16 vCPUs (Intel Xeon)."]}}